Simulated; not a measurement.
{"formula": "LaY2In3Te6", "space_group": "C2/m", "property": "band gap", "method": {"name": "HSE06, without phonons or spin–orbit coupling, but for the values that name the coupling", "program": "dft", "known_error": "In our tests on 27 semiconductors to which it gave under 1 eV, HSE06 missed the measured gap by 0.2 eV on average."}, "notes": ["The change that spin–orbit coupling makes to the gap is from HSE06 made self-consistent with it.", "In our tests on 16 gaps under 4 eV, HSE06 with the coupling was 0.2 eV narrower than measured on average, and it can be 1 eV narrower in an ionic crystal.", "Coordinates of k are in the reciprocal axes of the conventional cell."], "values": {"band_gap_eV": 0.35, "gap_type": "indirect", "valence_top_at": "zone-boundary point k = (0, 0, 0.5)", "conduction_bottom_at": "zone-boundary point k = (0.5, 0.5, −0.5)", "least_direct_gap_eV": 1.16, "least_direct_gap_at": "zone-boundary point k = (0, 0, 0.5)", "band_gap_with_spin_orbit_eV": 0.29, "least_direct_gap_with_spin_orbit_eV": 1.08}, "structure": {"cell": {"a": 7.71, "b": 13.337, "c": 8.412, "beta": 107.75}, "sites": [["La", "2a", 0, 0, 0], ["Y", "4g", 0, 0.333, 0], ["In", "2d", 0, 0.5, 0.5], ["In", "4h", 0, 0.1638, 0.5], ["Te", "4i", 0.2712, 0, 0.7781], ["Te", "8j", 0.2479, 0.1725, 0.226]], "relaxed_in": "r²SCAN+rVV10", "starting_structure": "a calculated one from the Alexandria database"}, "ground_state": {"method": "r²SCAN+rVV10", "program": "dft", "energy_above_hull_meV_per_atom": 53, "band_gap_eV": 0.18, "band_gap_with_spin_orbit_eV": 0.13, "magnetic_order": "none"}, "run_times": {"this_property": ["HSE06 single point with band energies (12 atoms, 36 k-points, bands at 6 k-points): 29 s on 32 vCPUs (AMD EPYC).", "HSE06 single point with band energies (12 atoms, 12 k-points, bands at 2 k-points): 18 s on 16 vCPUs (AMD EPYC).", "HSE06+SOC single point with band energies (12 atoms, 12 k-points, bands at 2 k-points): 68 s on 32 vCPUs (AMD EPYC).", "Together these used 57 vCPU-minutes."]}}